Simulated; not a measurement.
{"film": "amorphous In–Ga–Zn oxide (In:Ga:Zn = 10:1:1)", "defect": "one added H", "method": "Plane-wave PAW DFT in VASP 6.6.1, with the potentials In_d, Ga_d_GW, Zn, O and H, at 450 eV, in a periodic amorphous cell of about 72 metal atoms, made self-consistent at the one k-point (¼, ¼, ¼). Each run begins with a rough one in PBEsol, which in a charged cell gives a BRMIX warning, as it starts from neutral atoms. Every run is a single point at a structure that r²SCAN relaxed in our DFT code, in a cell that a learned potential had quenched. A defect's structure is a minimum from a search about one site. It needn't be the lowest there, nor its charge the stable one. The cell has one defect for about 100 O, and a uniform background cancels any charge. Its O are matched to the perfect film's by the least movement, which also names any vacant site, and a distance from the defect is from the nearest of that site and its H. The O K edge is the absorption of X-rays by one O's 1s electron, in the dipole approximation, as the mean of three polarisations. The cell is made self-consistent, without spin, with a whole 1s electron or half of one taken from that O and from the cell, in the meta-GGA r²SCAN or LAK. With that density held, the empty levels are found at four special k-points. A line's energy is its level, plus the cost in total energy of the whole hole in the same functional, plus one constant for each method, which puts crystalline ZnO's highest peak at 537.6 eV, the median of seven published spectra, which span 1.1 eV. Lines are Gaussians, 1 eV wide at half height, and there are no vibrations or excitations of a second electron. Everything is for 528 to 548 eV. The edge is where the cross-section first reaches 0.25 Mb, the mean energy is weighted by it, and a peak is a maximum that stands out by 3% of the highest. An initial-state shift is the depth of r²SCAN's 1s level with no hole, less the mean in the perfect cell. For that, the levels of the half of the atoms that lie furthest from the defect are aligned with the perfect cell's. The O is the hydroxyl's, or at a vacancy the one within 4 Å whose level the vacancy changes most, up or down. It's compared with the O at the same site of the perfect film. A film's spectrum would be the mean over all its O. The initial-state shifts aren't corrected for the charged defect's periodic images or background. In, Ga and Zn count as bonded to O within 2.65, 2.35 and 2.5 Å, and to H within 2.45, 2.2 and 2.25, and H to O within 1.3.", "film's_making": "The film is modelled by 7 cubic, periodic and stoichiometric cells of 177 atoms, with no surface and no hydrogen of their own. A learned potential cooled each from a melt, at 30 K/ps from 1,900 to 700 K, at no pressure. Most compositions were cooled more slowly, but those like this one then tend to crystallise. 1 more of this film's cells was dropped for beginning to crystallise. r²SCAN relaxed the cells to zero pressure, though a cube keeps a shear stress of about 1 GPa, and aged them: it put a vacancy (neutral, and +2) or a proton at each O, or a hydride beside each metal atom, relaxed, undid that and relaxed again, and kept any form that was over 0.04 eV lower with no O–O or metal–metal bond. A wider search can still find lower ones. A sputtered or ALD film isn't made so, and its structure may differ.", "known_errors": "At three sites in r²SCAN with a whole hole, a 3×3×3 mesh in place of the four k-points changed the cross-section by 1% on average, and moved the edge and peaks by at most 0.1 eV, though a faint peak can come or go. No larger cell was tried, and no second code has repeated a spectrum.", "lab_check": "Six measured peaks of crystalline β-Ga₂O₃, In₂O₃ and Mg(OH)₂ were compared with our nearest ones. On the scale that we had fixed beforehand, from the highest peaks of ZnO and MgO, r²SCAN's with a whole hole were 1.0 eV off on average, or 30% of the peaks' spacing, which misses our bar of 15%. That matched different peaks of MgO, so after seeing the spectra we set the scale here on ZnO alone. On it the miss is 0.5 eV (15%) with a whole hole in either functional, which is no fresh test. Half a hole does as well on the oxides, but gives no separate first peak in the hydroxide. The heights weren't checked, and we found no measured spectrum of a film like these or of a defect.", "series": "O K edges: added H atoms in amorphous In–Ga–Zn oxide (In:Ga:Zn = 10:1:1)", "cell": {"name": "cell 3, site 85", "atoms_with_no_defect": "In60 Ga6 Zn6 O105", "side_Å": 13.24, "film's_density_g/cm³": 6.57}, "charge": "+1", "hydrogen_is": "a hydroxyl", "atoms_within_4_Å_of_the_defect_or_described_below,_by_their_numbers_in_this_cell,_xyz_in_Å": "H 177: 0.00 0.00 0.00; O 85: -0.70 0.59 0.30; O 97: 0.60 -1.93 -1.08; O 147: 0.74 1.29 -1.97; O 79: 1.33 -0.84 1.94; In 31: 0.28 2.50 -0.30; In 28: -0.70 -0.57 2.41; In 41: -0.17 -0.43 -2.57; In 18: -2.88 -0.15 -0.21; O 106: -2.12 -1.63 1.21; O 133: -1.94 -1.27 -1.82; O 129: 1.87 2.16 1.11; In 39: 1.90 -2.45 0.53; In 3: -1.34 -2.86 -0.49; O 95: -0.83 1.45 3.11; O 167: 3.47 -0.94 0.08; In 50: 3.07 0.48 1.88; O 162: -0.59 3.56 1.31; O 119: -3.25 1.42 -1.54; O 89: -3.48 1.26 1.17; O 153: -0.05 -3.85 0.90", "O": "atom 85", "is": "a hydroxyl's O", "neighbours_(and_how_many_O_each_metal_has)": "In at 2.23 Å (6 O), In at 2.35 Å (6 O), In at 2.41 Å (6 O); H at 0.971 Å", "from_the_defect_Å": 0.97, "in_the_perfect_film": "In at 2.15 Å (6 O), In at 2.17 Å (5 O), In at 2.26 Å (6 O), In at 2.42 Å (6 O)", "moved_from_there_Å": 0.33, "initial-state_shift_in_r²SCAN_eV": 0.71, "of_which_the_change_from_the_perfect_film_eV": 0.98, "absorption_in_the_perfect_film": {"cross-section_in_Mb_at_every_0.5_eV_from_528_eV": {"r²SCAN, whole hole": "0.00 0.00 0.00 0.00 0.02 0.07 0.16 0.30 0.46 0.67 0.90 0.91 0.65 0.55 0.68 0.73 0.79 0.85 0.85 0.89 0.89 0.84 0.72 0.56 0.43 0.40 0.46 0.47 0.41 0.33 0.28 0.24 0.22 0.25 0.26 0.24 0.22 0.23 0.25 0.28 0.30", "r²SCAN, half a hole": "0.00 0.00 0.00 0.02 0.06 0.12 0.22 0.32 0.46 0.69 0.94 0.92 0.67 0.64 0.72 0.77 0.83 0.90 1.02 1.12 1.16 1.12 0.96 0.73 0.59 0.61 0.64 0.60 0.51 0.41 0.32 0.28 0.30 0.31 0.29 0.26 0.26 0.27 0.29 0.31 0.32", "LAK, whole hole": "0.00 0.00 0.00 0.00 0.02 0.07 0.17 0.30 0.45 0.64 0.87 0.90 0.67 0.58 0.67 0.70 0.77 0.83 0.81 0.85 0.85 0.80 0.69 0.54 0.42 0.38 0.45 0.48 0.41 0.33 0.28 0.24 0.22 0.25 0.25 0.23 0.22 0.22 0.25 0.28 0.30"}, "peaks_in_eV_(and_Mb)": {"r²SCAN, whole hole": "533.3 (0.95), 537.8 (0.90), 541.3 (0.48), 544.8 (0.26)", "r²SCAN, half a hole": "533.2 (0.98), 538.1 (1.16), 540.9 (0.64)", "LAK, whole hole": "533.3 (0.93), 537.8 (0.86), 541.4 (0.48), 544.8 (0.25)"}, "edge_eV": {"r²SCAN, whole hole": 531.33, "r²SCAN, half a hole": 531.16, "LAK, whole hole": 531.33}, "mean_energy_eV": {"r²SCAN, whole hole": 537.9, "r²SCAN, half a hole": 538.08, "LAK, whole hole": 537.89}}, "absorption_with_the_defect": {"cross-section_in_Mb_at_every_0.5_eV_from_528_eV": {"r²SCAN, whole hole": "0.00 0.00 0.00 0.00 0.00 0.00 0.00 0.01 0.03 0.09 0.19 0.36 0.62 0.93 1.27 1.54 1.36 0.88 0.65 0.64 0.78 0.90 0.92 0.80 0.64 0.61 0.60 0.55 0.49 0.49 0.47 0.41 0.37 0.35 0.34 0.34 0.33 0.29 0.27 0.26 0.28", "r²SCAN, half a hole": "0.00 0.00 0.00 0.00 0.00 0.00 0.01 0.02 0.05 0.11 0.18 0.29 0.45 0.63 0.72 0.79 1.07 1.18 0.96 0.87 0.97 1.17 1.20 1.00 0.90 0.86 0.80 0.74 0.72 0.68 0.59 0.50 0.45 0.43 0.44 0.44 0.39 0.33 0.30 0.30 0.34", "LAK, whole hole": "0.00 0.00 0.00 0.00 0.00 0.00 0.00 0.01 0.03 0.08 0.18 0.35 0.62 0.96 1.32 1.58 1.36 0.86 0.63 0.58 0.69 0.82 0.88 0.82 0.66 0.59 0.59 0.55 0.49 0.47 0.48 0.44 0.38 0.35 0.34 0.33 0.33 0.30 0.26 0.25 0.26"}, "peaks_in_eV_(and_Mb)": {"r²SCAN, whole hole": "535.6 (1.55), 538.8 (0.93)", "r²SCAN, half a hole": "536.3 (1.20), 538.8 (1.23)", "LAK, whole hole": "535.5 (1.58), 539.0 (0.88)"}, "edge_eV": {"r²SCAN, whole hole": 533.2, "r²SCAN, half a hole": 533.35, "LAK, whole hole": 533.24}, "mean_energy_eV": {"r²SCAN, whole hole": 538.9, "r²SCAN, half a hole": 539.56, "LAK, whole hole": 538.89}}, "change_from_the_perfect_film_eV": {"edge": {"r²SCAN, whole hole": 1.87, "r²SCAN, half a hole": 2.19, "LAK, whole hole": 1.91}, "mean energy": {"r²SCAN, whole hole": 1.0, "r²SCAN, half a hole": 1.48, "LAK, whole hole": 1.0}}, "run_times": ["r²SCAN ground state, with core levels and field gradients, in VASP, 2 runs (177 to 178 atoms): 654 to 698 s each on 16 vCPUs (AMD EPYC).", "r²SCAN single point with a core hole, and its absorption at that density, in VASP, 2 runs (177 to 178 atoms): 2,392 to 2,415 s each on 16 vCPUs (AMD EPYC).", "r²SCAN single point with half a core hole, and its absorption at that density, in VASP, 2 runs (177 to 178 atoms): 2,205 to 2,547 s each on 16 vCPUs (AMD EPYC, Intel Xeon).", "LAK single point with a core hole, and its absorption at that density, in VASP, 2 runs (177 to 178 atoms): 2,495 to 3,400 s each on 16 vCPUs (AMD EPYC).", "LAK ground state, with core levels and field gradients, in VASP, 2 runs (177 to 178 atoms): 663 to 1,110 s each on 16 vCPUs (AMD EPYC)."]}